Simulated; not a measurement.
{"material": "amorphous Fe₅₃Co₃₆Nb₁₁", "nominal_atomic_percent": {"Co": 36.0, "Fe": 53.0, "Nb": 11.0}, "how_its_cells_were_made": "The learned potential PET-OMat-S 1.0 cooled 4 melts of about 100 atoms (starting temperature 1700 to 1800 K) at 13 to 43 K/ps, with its pressure corrected to DFT's, to 45% of their starting temperature, and then to 300 K in a few ps. VASP, in r²SCAN at one k-point, with collinear spin from a ferromagnetic start, then relaxed each glass's atoms and volume at 0 K. So fast a quench leaves more disorder than a real glass has, and the composition may really crystallise or unmix.", "cell": "Number 3 of 4. One cell's values scatter about the glass's.", "atoms_in_the_cell": {"Co": 35, "Fe": 52, "Nb": 11}, "structure": {"method": "A learned potential's quench, relaxed in r²SCAN by VASP.", "cubic_cell_side_angstrom": 10.66, "positions_angstrom": {"Co": [[2.22, 5.03, 5.72], [6.2, 2.25, 9.69], [2.78, 8.55, 3.05], [10.19, 2.62, 4.3], [2.5, 0.82, 6.86], [10.19, 1.33, 1.77], [3.37, 3.81, 3.87], [0.99, 4.48, 3.81], [4.19, 8.25, 5.25], [2.16, 6.4, 10.22], [10.27, 4.05, 2.08], [3.53, 6.85, 1.43], [6.48, 4.6, 10.55], [6.67, 9.46, 2.0], [7.7, 4.76, 2.19], [2.4, 4.15, 9.5], [6.89, 9.13, 4.57], [6.09, 7.17, 5.97], [10.56, 7.58, 10.11], [4.57, 2.09, 2.6], [5.19, 8.53, 7.85], [1.02, 10.11, 8.87], [6.2, 4.72, 6.41], [4.14, 1.53, 4.77], [3.12, 9.23, 7.21], [8.44, 3.12, 6.55], [8.37, 8.69, 0.59], [2.11, 3.36, 7.41], [7.81, 0.43, 6.86], [7.83, 7.56, 2.69], [6.26, 0.23, 8.6], [9.65, 6.11, 3.19], [1.61, 0.58, 0.39], [1.84, 2.47, 5.27], [10.25, 1.28, 9.83]], "Fe": [[1.07, 5.67, 7.99], [7.44, 4.16, 8.48], [1.81, 8.0, 8.6], [4.28, 5.35, 10.39], [7.44, 8.55, 7.22], [3.31, 0.17, 1.84], [0.3, 5.08, 10.53], [4.12, 3.46, 6.16], [6.47, 2.74, 1.4], [10.65, 3.38, 8.71], [1.99, 8.76, 0.53], [0.01, 4.03, 6.27], [6.27, 2.32, 6.98], [10.29, 9.95, 0.45], [0.88, 9.68, 6.55], [6.89, 5.91, 4.1], [1.03, 10.04, 2.5], [5.22, 7.55, 3.27], [1.0, 6.43, 1.88], [4.13, 7.72, 9.75], [8.89, 10.18, 2.97], [8.99, 6.18, 0.78], [8.28, 1.84, 8.66], [9.22, 9.76, 5.66], [6.4, 9.04, 9.89], [8.18, 7.3, 9.26], [2.37, 4.54, 1.51], [8.28, 1.36, 4.88], [9.44, 5.4, 8.73], [1.88, 1.7, 9.02], [0.07, 6.17, 5.26], [4.95, 4.03, 8.53], [0.24, 0.46, 4.47], [8.71, 4.43, 4.58], [6.14, 6.38, 8.53], [6.61, 0.93, 3.16], [4.18, 1.83, 8.12], [10.13, 8.18, 2.1], [4.51, 8.93, 1.16], [8.19, 5.92, 6.71], [2.57, 10.21, 4.74], [7.99, 0.6, 0.51], [2.06, 7.49, 5.95], [0.37, 8.49, 4.39], [0.93, 2.85, 0.39], [8.43, 2.47, 2.72], [8.65, 7.54, 4.92], [4.81, 10.09, 3.5], [6.23, 3.24, 4.38], [2.7, 6.26, 3.63], [4.54, 5.62, 4.96], [5.55, 0.49, 0.78]], "Nb": [[5.26, 10.54, 6.22], [5.01, 4.82, 2.33], [9.02, 9.88, 8.79], [10.46, 1.37, 6.96], [3.68, 6.11, 7.58], [10.13, 7.74, 7.26], [3.81, 2.56, 0.25], [3.79, 10.36, 9.52], [6.27, 6.93, 0.76], [8.79, 3.34, 0.11], [1.81, 2.05, 2.78]]}}, "density": {"method": "The volume that VASP's r²SCAN gave after the learned potential's quench.", "known_error": "Against 31 measured amorphous metals it was 3% high on average, and its root-mean-square error in a change was 9%.", "g_per_cm3": 8.21}}